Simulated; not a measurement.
{"formula": "Au13Ga2", "space_group": "P-1", "property": "relaxed structure and formation energy", "method": {"name": "r²SCAN", "program": "dft", "known_error": "On alloys and other crystals with few anions or none in our tests, it missed measured formation enthalpies by 0.05 eV per atom and volumes by 1.5% on average. Its competing phases and elements may have used any of our builds. Put on one zero, their energies agreed within 0.13 meV per atom in nine of ten, but about one magnetic run in fifty ended in another state."}, "notes": ["A learned potential took the relaxation's first steps, and DFT finished it. No distortion of lower symmetry was looked for, except any that an order of spins or orbitals brings, so the crystal may be unstable against one.", "The values with spin–orbit coupling rest on a further run, with no atom moved. All the others leave it out.", "The hull is built from a list of measured and predicted phases of these elements, in the same method. Most of those were relaxed by a learned potential and then loosely by DFT, which in a few left the potential's cell as it was.", "In our tests the cohesive energies of 22 transition metals missed by 0.4 eV per atom on average, and a compound carries its elements' errors in proportion.", "The states at the Fermi level are averaged over about 0.1 eV.", "A label such as Au1 counts that element's sites, in the structure's order.", "The formation energy is relative to fcc Au and α-Ga.", "Our list of phases has no other structure of this formula, so none was compared."], "structure": {"cell": {"a": 6.786, "b": 7.083, "c": 7.16, "alpha": 64.04, "beta": 62.97, "gamma": 68.27}, "sites": [["Au", "1a", 0, 0, 0], ["Au", "2i", 0.1094, 0.1342, 0.5101], ["Au", "2i", 0.1496, 0.5718, 0.2306], ["Au", "2i", 0.1816, 0.3158, 0.0013], ["Au", "2i", 0.3493, 0.3618, 0.5508], ["Au", "2i", 0.3538, 0.8779, 0.2079], ["Au", "2i", 0.4561, 0.7963, 0.814], ["Ga", "2i", 0.2188, 0.7053, 0.6811]], "relaxed_in": "r²SCAN", "before_relaxation": {"source": "a calculated one from the Alexandria database", "space_group": "P-1", "cell": {"a": 6.941, "b": 7.145, "c": 7.246, "alpha": 63.22, "beta": 62.14, "gamma": 68.4}, "sites": [["Au", "1a", 0, 0, 0], ["Au", "2i", 0.109, 0.131, 0.5152], ["Au", "2i", 0.1473, 0.5689, 0.2287], ["Au", "2i", 0.1803, 0.3103, 0.0037], ["Au", "2i", 0.3458, 0.3664, 0.5474], ["Au", "2i", 0.3558, 0.8694, 0.215], ["Au", "2i", 0.4608, 0.7977, 0.8162], ["Ga", "2i", 0.2238, 0.7052, 0.6857]]}}, "values": {"formation_energy_eV_per_atom": -0.028, "energy_above_hull_meV_per_atom": 34, "cohesive_energy_eV_per_atom": 3.37, "band_gap_eV": 0.0, "states_at_fermi_level_per_eV_per_atom": 0.29, "unenhanced_sommerfeld_coefficient_mJ_per_K2_per_mol_of_atoms": 0.68, "density_g_per_cm3": 16.65, "volume_Å3_per_atom": 17.95, "magnetic_order": "none", "formation_energy_with_spin_orbit_eV_per_atom": -0.027, "band_gap_with_spin_orbit_eV": 0.0, "states_at_fermi_level_with_spin_orbit_per_eV_per_atom": 0.3, "dimensions_of_bonding": 3, "is_polar": false, "nearest_neighbours_Å": {"Au–Ga": 2.57, "Au–Au": 2.77}, "neighbours": {"Au1": "10 Au at 2.80 to 3.05 Å and 2 Ga at 3.25 Å", "Au2": "2 Ga at 2.68 and 2.77 Å and 10 Au at 2.85 to 3.45 Å", "Au3": "11 Au at 2.77 to 3.32 Å", "Au4": "2 Ga at 2.64 and 2.72 Å and 9 Au at 2.80 to 3.15 Å", "Au5": "2 Ga at 2.61 and 2.69 Å and 8 Au (7 at 2.77 to 2.99 and 1 at 3.40 Å)", "Au6": "11 Au at 2.83 to 3.40 Å and 1 Ga at 2.86 Å", "Au7": "1 Ga at 2.57 Å and 10 Au (8 at 2.84 to 3.00 and 2 at 3.45 to 3.55 Å)", "Ga": "9 Au (8 at 2.57 to 2.86 and 1 at 3.25 Å)"}, "lowest_mixture_of_other_formulas": [{"formula": "Au", "share_of_atoms": 0.667}, {"formula": "Au3Ga2", "space_group": "Pnma", "share_of_atoms": 0.333, "formation_energy_eV_per_atom": -0.187, "structure_is_from": "Alexandria"}], "energy_above_that_mixture_meV_per_atom": 34}, "notes_on_the_results": {"notes": ["The relaxed crystal is itself among the listed phases, one from Alexandria.", "No lower state came from starting with parallel spins."]}, "run_times": {"relaxation_and_ground_state": ["The learned potential PET-MAD, first guess at the structure, which DFT may not use (15 atoms): 15 s on 4 vCPUs (Intel Xeon).", "r²SCAN single point (15 atoms, 36 k-points, spin-polarised): 86 s on 4 vCPUs (Intel Xeon).", "r²SCAN single point, 4 runs (15 atoms): from 18 s (5×5×5 k-mesh, light settings) to 47 s (392 k-points) on 16 vCPUs (Intel Xeon), summing to 2.2 min.", "r²SCAN relaxation, 2 runs (15 atoms): 66 s (150 k-points, 7 steps) and 2.3 min (392 k-points, 6 steps) on 16 vCPUs (Intel Xeon).", "r²SCAN single point with band energies (15 atoms, 180 k-points, bands at 454 k-points): 94 s on 16 vCPUs (Intel Xeon).", "r²SCAN single point with density of states (15 atoms, 80 k-points, 640-point k-mesh for the density of states): 35 s on 16 vCPUs (Intel Xeon).", "r²SCAN+SOC single point with density of states (15 atoms, 80 k-points, 640-point k-mesh for the density of states): 3.5 min on 16 vCPUs (Intel Xeon).", "Together these used 3.1 vCPU-hours."]}}